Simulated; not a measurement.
{"series": "Crystals in P-4m2 with 2 Hf, 1+2 Sb and 1 X in the primitive cell: Hall coefficients", "what_changes": "the element X, and at times its site or the structure's type", "about": "These values are gathered from the members' own records, and the series may have further members that aren't given here. A pair of members is compared in the methods that have both. The methods disagree on it if two put it in opposite orders, each by more than any stated margin, and it's otherwise too close to tell if one is within that margin. Signs are counted likewise. A percentage is null where the mean size is within the margin. Agreement between methods doesn't show that they're right.", "quantities": [{"quantity": "the mean weak-field Hall coefficient at 295 K, for equal mean free paths, in 1e-10 m³/C", "methods_and_checks": ["Plane-wave PAW DFT, on perfect crystals at zero pressure, some of which may really be disordered, or stable only at another pressure or temperature. The main method is r²SCAN. Every method takes the main one's 0 K lattice. The transport is semiclassical, and the scattering isn't calculated: all states are assumed to have equal paths. The mean is a third of the Hall tensor's trace, and is negative for electrons. Our Hall coefficients missed their lab check, which was fixed beforehand for equal paths. In 15 nonmagnetic compounds at room temperature, two of them silicides and none an aluminide, the main method's differed from the measured ones by a median 59%, with one sign wrong, and 5 of 14 elements' signs were wrong too. For equal times the compounds' differed by 57%, with no sign wrong. With the phonons' own scattering they differed by 39%, with no sign wrong, in the 14 that gave a value. Most of the measurements are of films or were read off figures, and three doubtful ones were left out. Other studies of three of our worst misses, which we looked for only afterwards, differ from those used by up to tenfold and lie nearer to ours, so these figures may overstate our errors up to twofold."], "members": [{"member": "Hf2CuSb3 (P-4m2)", "note": "In HSE06 the program warned of a possible lower state, with a gap or unpaired spins, though true metals can get that warning too. None was searched for. For a field along at least one axis, the Hall coefficient's sign depends on the scattering. In r²SCAN its bands' parts of the mean Hall coefficient for equal paths nearly cancel, so unequal scattering could change even its sign. In r²SCAN its ρλ differs 2.6-fold between directions, so a polycrystal's Hall coefficient can lie far from this mean.", "r²SCAN": 0.126, "PBEsol": -0.104, "LAK": 0.47, "HSE06": 3.1, "r²SCAN with spin–orbit coupling": 0.063}, {"member": "Hf2GaSb3 (P-4m2)", "note": "In HSE06 the program warned of a possible lower state, with a gap or unpaired spins, though true metals can get that warning too. None was searched for. The mean Hall coefficient's sign depends on the scattering: r²SCAN's for equal paths is the opposite of that for equal times, and so may be wrong. In r²SCAN its ρλ differs 4.9-fold between directions, so a polycrystal's Hall coefficient can lie far from this mean.", "r²SCAN": 1.58, "PBEsol": 0.856, "LAK": 1.83, "HSE06": 1.97, "r²SCAN with spin–orbit coupling": 2.9}, {"member": "Hf2PdSb3 (P-4m2)", "note": "In r²SCAN its ρλ differs 3.9-fold between directions, so a polycrystal's Hall coefficient can lie far from this mean.", "r²SCAN": 5.19, "PBEsol": 5.2, "LAK": 5.27, "HSE06": 5.77, "r²SCAN with spin–orbit coupling": 4.81}], "agreement": {"margin": 0.05, "all methods": {"on_each_member's_sign": {"agree": 2, "disagree": 1}, "on_each_pair's_order": {"agree": 2, "disagree": 1}}, "PBEsol against r²SCAN": {"on_each_member's_sign": {"agree": 2, "disagree": 1}, "on_each_pair's_order": {"agree": 3, "disagree": 0}, "mean_difference": -0.315, "mean_absolute_difference_as_percent_of_the_mean_size": 14.0, "mean_absolute_difference_in_changes_between_members_as_percent_of_their_mean_size": 14.5}, "LAK against r²SCAN": {"on_each_member's_sign": {"agree": 3, "disagree": 0}, "on_each_pair's_order": {"agree": 3, "disagree": 0}, "mean_difference": 0.225, "mean_absolute_difference_as_percent_of_the_mean_size": 9.8, "mean_absolute_difference_in_changes_between_members_as_percent_of_their_mean_size": 5.2}, "HSE06 against r²SCAN": {"on_each_member's_sign": {"agree": 3, "disagree": 0}, "on_each_pair's_order": {"agree": 2, "disagree": 1}, "mean_difference": 1.31, "mean_absolute_difference_as_percent_of_the_mean_size": 57.2, "mean_absolute_difference_in_changes_between_members_as_percent_of_their_mean_size": 51.0}, "r²SCAN with spin–orbit coupling against r²SCAN": {"on_each_member's_sign": {"agree": 3, "disagree": 0}, "on_each_pair's_order": {"agree": 3, "disagree": 0}, "mean_difference": 0.292, "mean_absolute_difference_as_percent_of_the_mean_size": 25.6, "mean_absolute_difference_in_changes_between_members_as_percent_of_their_mean_size": 33.6}}}, {"quantity": "the mean weak-field Hall coefficient at 295 K, for equal relaxation times, in 1e-10 m³/C", "methods_and_checks": ["Plane-wave PAW DFT, on perfect crystals at zero pressure, some of which may really be disordered, or stable only at another pressure or temperature. The main method is r²SCAN. Every method takes the main one's 0 K lattice. The transport is semiclassical, and the scattering isn't calculated: all states are assumed to have equal times. The mean is a third of the Hall tensor's trace, and is negative for electrons. Our Hall coefficients missed their lab check, which was fixed beforehand for equal paths. In 15 nonmagnetic compounds at room temperature, two of them silicides and none an aluminide, the main method's differed from the measured ones by a median 59%, with one sign wrong, and 5 of 14 elements' signs were wrong too. For equal times the compounds' differed by 57%, with no sign wrong. With the phonons' own scattering they differed by 39%, with no sign wrong, in the 14 that gave a value. Most of the measurements are of films or were read off figures, and three doubtful ones were left out. Other studies of three of our worst misses, which we looked for only afterwards, differ from those used by up to tenfold and lie nearer to ours, so these figures may overstate our errors up to twofold."], "members": [{"member": "Hf2CuSb3 (P-4m2)", "note": "In HSE06 the program warned of a possible lower state, with a gap or unpaired spins, though true metals can get that warning too. None was searched for. For a field along at least one axis, the Hall coefficient's sign depends on the scattering. In r²SCAN its bands' parts of the mean Hall coefficient for equal paths nearly cancel, so unequal scattering could change even its sign. In r²SCAN its ρλ differs 2.6-fold between directions, so a polycrystal's Hall coefficient can lie far from this mean.", "r²SCAN": 1.98, "PBEsol": 0.998, "LAK": 2.09, "HSE06": 3.56, "r²SCAN with spin–orbit coupling": 1.98}, {"member": "Hf2GaSb3 (P-4m2)", "note": "In HSE06 the program warned of a possible lower state, with a gap or unpaired spins, though true metals can get that warning too. None was searched for. The mean Hall coefficient's sign depends on the scattering: r²SCAN's for equal paths is the opposite of that for equal times, and so may be wrong. In r²SCAN its ρλ differs 4.9-fold between directions, so a polycrystal's Hall coefficient can lie far from this mean.", "r²SCAN": -3.21, "PBEsol": -2.7, "LAK": -3.26, "HSE06": -3.27, "r²SCAN with spin–orbit coupling": -2.65}, {"member": "Hf2PdSb3 (P-4m2)", "note": "In r²SCAN its ρλ differs 3.9-fold between directions, so a polycrystal's Hall coefficient can lie far from this mean.", "r²SCAN": 3.63, "PBEsol": 3.54, "LAK": 3.64, "HSE06": 3.31, "r²SCAN with spin–orbit coupling": 0.924}], "agreement": {"margin": 0.05, "all methods": {"on_each_member's_sign": {"agree": 3, "disagree": 0}, "on_each_pair's_order": {"agree": 2, "disagree": 1}}, "PBEsol against r²SCAN": {"on_each_member's_sign": {"agree": 3, "disagree": 0}, "on_each_pair's_order": {"agree": 3, "disagree": 0}, "mean_difference": -0.187, "mean_absolute_difference_as_percent_of_the_mean_size": 17.9, "mean_absolute_difference_in_changes_between_members_as_percent_of_their_mean_size": 21.8}, "LAK against r²SCAN": {"on_each_member's_sign": {"agree": 3, "disagree": 0}, "on_each_pair's_order": {"agree": 3, "disagree": 0}, "mean_difference": 0.0233, "mean_absolute_difference_as_percent_of_the_mean_size": 1.9, "mean_absolute_difference_in_changes_between_members_as_percent_of_their_mean_size": 2.3}, "HSE06 against r²SCAN": {"on_each_member's_sign": {"agree": 3, "disagree": 0}, "on_each_pair's_order": {"agree": 2, "disagree": 1}, "mean_difference": 0.4, "mean_absolute_difference_as_percent_of_the_mean_size": 22.2, "mean_absolute_difference_in_changes_between_members_as_percent_of_their_mean_size": 27.8}, "r²SCAN with spin–orbit coupling against r²SCAN": {"on_each_member's_sign": {"agree": 3, "disagree": 0}, "on_each_pair's_order": {"agree": 2, "disagree": 1}, "mean_difference": -0.715, "mean_absolute_difference_as_percent_of_the_mean_size": 37.0, "mean_absolute_difference_in_changes_between_members_as_percent_of_their_mean_size": 47.7}}}, {"quantity": "the transverse magnetoresistance at 295 K, in 10 T and for a path of 10 nm, in %", "methods_and_checks": ["Plane-wave PAW DFT, on perfect crystals at zero pressure, some of which may really be disordered, or stable only at another pressure or temperature. The main method is r²SCAN. Every method takes the main one's 0 K lattice. The transport is semiclassical, and the scattering isn't calculated: all states are assumed to have equal paths. It's a mean over three axes at right angles, and has no lab check."], "members": [{"member": "Hf2CuSb3 (P-4m2)", "note": "In HSE06 the program warned of a possible lower state, with a gap or unpaired spins, though true metals can get that warning too. None was searched for.", "r²SCAN": 1.3, "PBEsol": 1.4, "LAK": 1.3, "HSE06": 1.5, "r²SCAN with spin–orbit coupling": 1.3}, {"member": "Hf2GaSb3 (P-4m2)", "note": "In HSE06 the program warned of a possible lower state, with a gap or unpaired spins, though true metals can get that warning too. None was searched for.", "r²SCAN": 1.0, "PBEsol": 1.1, "LAK": 1.0, "HSE06": 0.99, "r²SCAN with spin–orbit coupling": 1.1}, {"member": "Hf2PdSb3 (P-4m2)", "r²SCAN": 3.0, "PBEsol": 2.6, "LAK": 3.0, "HSE06": 3.1, "r²SCAN with spin–orbit coupling": 2.5}], "agreement": {"margin": 0.01, "all methods": {"on_each_member's_sign": {"agree": 3, "disagree": 0}, "on_each_pair's_order": {"agree": 3, "disagree": 0}}, "PBEsol against r²SCAN": {"on_each_member's_sign": {"agree": 3, "disagree": 0}, "on_each_pair's_order": {"agree": 3, "disagree": 0}, "mean_difference": -0.0667, "mean_absolute_difference_as_percent_of_the_mean_size": 11.3, "mean_absolute_difference_in_changes_between_members_as_percent_of_their_mean_size": 25.0}, "LAK against r²SCAN": {"on_each_member's_sign": {"agree": 3, "disagree": 0}, "on_each_pair's_order": {"agree": 3, "disagree": 0}, "mean_difference": 0.0, "mean_absolute_difference_as_percent_of_the_mean_size": 0.0, "mean_absolute_difference_in_changes_between_members_as_percent_of_their_mean_size": 0.0}, "HSE06 against r²SCAN": {"on_each_member's_sign": {"agree": 3, "disagree": 0}, "on_each_pair's_order": {"agree": 3, "disagree": 0}, "mean_difference": 0.0967, "mean_absolute_difference_as_percent_of_the_mean_size": 5.8, "mean_absolute_difference_in_changes_between_members_as_percent_of_their_mean_size": 10.5}, "r²SCAN with spin–orbit coupling against r²SCAN": {"on_each_member's_sign": {"agree": 3, "disagree": 0}, "on_each_pair's_order": {"agree": 3, "disagree": 0}, "mean_difference": -0.133, "mean_absolute_difference_as_percent_of_the_mean_size": 11.3, "mean_absolute_difference_in_changes_between_members_as_percent_of_their_mean_size": 30.0}}}]}